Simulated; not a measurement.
{"material": "amorphous SiO₂/largely crystalline HfO₂ with an oxide layer of 75% Po and 25% Dy", "family": "dipole layers between amorphous silica and largely crystalline hafnia", "design": {"dopant": "Dy", "codopant": "Po", "share": 75}, "added_cations_1e14_per_cm2": {"Dy": 1.81, "Po": 5.44}, "method": "Learned potentials made this structure. NEP89 quenched the two films, and PET-MAD relaxed them, and then, with every mass set to 25 u, melted the middle of the stack at 5000 K, held it at 3200 K for 4.5 ps, cooled it to 1400 K in 9 ps and then to 100 K, and relaxed it. r²SCAN in our DFT code at 500 eV (PAW, Γ point, dipole correction) then relaxed it for up to 12 steps, towards 0.12 eV/Å. Atoms tagged 0 stayed where the potentials put them, and those tagged 2 moved as one body. The undoped stacks' and crystalline oxides' values were calculated beforehand in our DFT code, with the same PAW files. A threshold shift is the vacuum step of a blank, which is the same stack with a layer of HfO₂, less this stack's. The learned potential is poor for open 4f shells, so it melted Y in place of Dy, and only the DFT relaxation tells the two apart. There Dy is trivalent, with its 4f electrons held in the core, so their levels are left out of the gap.", "check_against_measurements": "This method missed its check: for six elements, differences between mean shifts were 0.32 V off, where 0.25 was allowed and predicting no change gives 0.44. That supports a large change's direction, and not its size. The other quantities are unchecked. Measured with Dy alone, in other stacks: about −0.25 V from a 1 nm cap, of which an unknown share reached the interface (Van Elshocht et al., Journal of Vacuum Science and Technology B 27, 209, 2009). No measured shift was compared for Po.", "limits": "There is no silicon channel, gate metal or fixed charge, and the layer was put at the interface by hand. The potentials have no explicit long-range electrostatics. PET-MAD's energies favour large dipoles more than r²SCAN's do, so it probably exaggerates differences between layers. The slab's free faces can set its gap. The melt's height is fixed by an assumed volume for each oxide, which the added thickness mostly repeats.", "note": "This is one small glass. Its step scatters from glass to glass by 0.6 to 1.2 V, depending on the layer, so only the mean of many is a prediction. A state's shares are as our DFT code divides it among the atoms, and another division would give other shares.", "caution": "Some of these results are doubtful; see the notes after them.", "zero_of_the_shifts": "The blank only adds HfO₂ to HfO₂, which should shift nothing, yet its vacuum step lies 0.26 ± 0.05 V from that of the stack with no layer, for an unknown cause. So the zero of these shifts is unsure by about that much, and those from the blank were mostly more negative than the measured ones.", "threshold_shift_of_all_cells_V": {"mean": -0.756, "standard_error": 0.068, "cells": 127, "mean_from_the_stack_with_no_layer": -0.495}, "r2SCAN": {"vacuum_step_hafnia_less_silica_eV": -1.092, "slab_gap_eV": 3.305, "highest_filled_state_shares": {"O": 0.95, "Si": 0.0, "Hf": 0.05, "Dy": 0.0, "Po": 0.0}, "lowest_empty_state_shares": {"O": 0.49, "Si": 0.01, "Hf": 0.07, "Dy": 0.01, "Po": 0.43}, "threshold_shift_V": 0.002, "largest_force_left_eV_per_angstrom": 0.111, "dopants": {"Dy": {"effective_coordination_number": 5.66, "oxygen_bond_angstrom": 2.305, "share_of_its_oxygens_on_Si": 0.25, "share_of_its_oxygens_on_Hf": 0.67}, "Po": {"effective_coordination_number": 3.66, "oxygen_bond_angstrom": 2.087, "share_of_its_oxygens_on_Si": 0.3, "share_of_its_oxygens_on_Hf": 0.61}}, "Si_O_Si_bridges": 43, "oxygens_on_one_Si": 10, "O_O_bonds": 0}, "structure_from_the_learned_potentials": {"cell_angstrom": [10.5, 10.5, 30.0], "elements": "O O O Si O O Si Si O O O O O O Si O O Si Si O O O Si O O Si Si Si Si O O O Si Si O O O O O O O O O Si O Si O O O O O O Si Si Si O Si O Si O Si O O Si O Si Si O O O O O O O Hf Hf O O O Hf O O O Hf O Hf Hf O O O O Hf O Hf O O Hf O Hf O Hf O O Hf O Hf O O O O O O Hf O O O O Hf Hf Hf O O O O O Hf O Hf O O O Hf Hf Hf O O Hf O Hf O O O O O O O Dy O O Po O Po O Po O O O O Po O Po Po O O Dy O O", "tags": "01010100010011000111100111110000001010000111001100110011100000001111001121211112211112222111111121111222212212222111221122211112121121122122112111111111111111111111111", "positions_angstrom": [[1.491, 1.993, 9.063], [2.846, 3.581, 10.83], [9.067, 2.102, 5.557], [6.358, 5.428, 12.472], [9.126, 8.83, 7.715], [2.375, 5.71, 12.198], [10.117, 4.784, 8.439], [3.852, 3.66, 6.726], [1.049, 8.034, 7.781], [4.492, 9.184, 10.389], [8.272, 7.332, 5.714], [5.706, 0.946, 8.284], [7.312, 2.106, 10.089], [0.206, 10.195, 9.051], [5.2, 6.271, 7.341], [8.322, 10.027, 5.519], [3.523, 3.583, 8.286], [0.94, 0.752, 9.972], [3.41, 4.415, 12.102], [9.871, 0.824, 16.095], [8.858, 8.458, 12.325], [2.605, 4.09, 5.814], [10.39, 8.672, 8.717], [2.076, 10.399, 10.769], [9.816, 6.026, 12.165], [10.04, 1.812, 12.48], [7.378, 8.156, 12.953], [9.215, 4.642, 11.52], [1.323, 4.971, 6.188], [8.034, 4.657, 5.911], [4.728, 7.453, 6.335], [4.507, 6.543, 8.788], [7.152, 0.854, 9.035], [3.943, 8.838, 6.631], [2.674, 7.407, 10.373], [4.949, 4.838, 6.636], [9.834, 4.624, 10.023], [9.481, 3.463, 7.735], [6.614, 1.457, 5.838], [8.233, 0.871, 7.816], [0.058, 4.29, 5.449], [7.171, 10.179, 10.211], [6.5, 0.553, 20.192], [3.89, 7.95, 9.467], [1.112, 4.947, 7.816], [1.286, 8.006, 6.169], [10.384, 1.403, 10.976], [3.913, 1.407, 9.919], [4.82, 10.1, 6.204], [6.773, 6.34, 7.602], [9.975, 3.511, 12.47], [10.081, 7.784, 10.048], [9.26, 3.594, 6.118], [5.319, 1.043, 6.694], [2.961, 2.66, 9.493], [6.245, 5.381, 14.06], [3.699, 0.059, 10.831], [9.29, 6.03, 7.799], [9.034, 8.709, 6.09], [0.013, 8.662, 5.441], [8.076, 6.075, 6.718], [2.578, 8.879, 5.78], [1.52, 6.485, 5.691], [8.101, 0.973, 6.193], [6.653, 6.989, 12.062], [2.415, 7.337, 11.976], [10.027, 7.591, 11.658], [0.958, 7.961, 12.294], [3.565, 8.89, 8.21], [4.25, 2.17, 6.298], [4.952, 4.856, 11.847], [8.593, 1.199, 12.823], [6.952, 5.387, 23.853], [2.031, 3.505, 18.033], [4.24, 5.624, 23.953], [3.426, 8.296, 20.022], [3.597, 1.372, 19.404], [4.845, 9.341, 18.943], [3.261, 1.409, 15.488], [4.357, 1.722, 23.992], [8.264, 0.273, 23.995], [7.866, 5.758, 19.339], [4.57, 4.183, 19.132], [8.443, 1.855, 19.759], [7.538, 7.686, 14.515], [7.022, 7.315, 23.166], [1.458, 3.58, 22.384], [5.318, 7.337, 24.386], [0.038, 3.505, 23.972], [2.13, 6.518, 14.592], [1.279, 0.122, 20.351], [0.073, 4.016, 17.301], [9.875, 8.852, 17.178], [1.179, 1.126, 15.447], [8.358, 1.41, 21.703], [2.318, 9.64, 15.351], [9.614, 9.095, 23.788], [8.966, 0.023, 19.211], [2.69, 5.189, 19.209], [2.169, 6.718, 20.729], [7.04, 2.809, 16.302], [8.081, 8.073, 24.559], [8.367, 6.197, 22.022], [9.23, 5.124, 23.546], [5.747, 1.971, 22.559], [6.036, 5.676, 18.644], [2.771, 2.131, 22.911], [4.95, 5.411, 22.138], [1.478, 0.788, 17.686], [2.386, 5.037, 23.39], [3.035, 0.014, 24.152], [8.539, 9.028, 22.078], [6.442, 3.893, 22.404], [4.988, 2.137, 17.25], [3.318, 9.362, 21.782], [2.184, 3.675, 20.547], [10.313, 6.784, 24.032], [4.23, 8.951, 23.622], [5.354, 2.352, 19.265], [6.185, 6.68, 15.622], [4.687, 3.672, 24.467], [5.548, 0.032, 24.112], [8.075, 3.311, 23.451], [4.212, 0.421, 12.311], [1.037, 3.16, 15.605], [9.571, 6.133, 20.189], [7.329, 1.097, 15.401], [9.442, 1.816, 23.329], [6.832, 3.386, 20.522], [0.262, 0.367, 23.94], [2.788, 6.06, 17.374], [1.606, 2.001, 19.397], [6.884, 0.131, 22.487], [0.217, 9.49, 18.883], [10.121, 2.699, 19.032], [2.933, 7.365, 23.848], [1.744, 0.235, 22.419], [5.622, 2.923, 14.764], [1.35, 6.842, 22.641], [5.855, 8.786, 22.219], [0.421, 1.917, 21.829], [0.097, 5.182, 21.869], [0.892, 8.811, 22.755], [10.108, 7.959, 19.96], [6.042, 4.86, 16.781], [2.228, 8.806, 18.525], [0.982, 4.762, 14.064], [6.456, 7.316, 17.55], [3.546, 8.143, 12.774], [1.519, 7.237, 16.331], [4.439, 6.657, 19.49], [6.783, 0.961, 11.856], [4.688, 7.889, 15.324], [4.096, 9.533, 14.149], [8.803, 3.667, 16.472], [7.197, 2.322, 18.268], [3.017, 3.734, 13.528], [7.619, 4.586, 11.782], [3.938, 3.315, 15.685], [6.552, 9.542, 12.968], [8.456, 9.942, 15.845], [6.932, 9.224, 19.148], [0.412, 5.38, 18.873], [0.165, 5.661, 16.05], [3.555, 0.103, 17.523], [0.647, 1.35, 13.526], [6.956, 10.059, 17.337]]}, "structure_after_r2SCAN": {"cell_angstrom": [10.5, 10.5, 30.0], "elements": "O O O Si O O Si Si O O O O O O Si O O Si Si O O O Si O O Si Si Si Si O O O Si Si O O O O O O O O O Si O Si O O O O O O Si Si Si O Si O Si O Si O O Si O Si Si O O O O O O O Hf Hf O O O Hf O O O Hf O Hf Hf O O O O Hf O Hf O O Hf O Hf O Hf O O Hf O Hf O O O O O O Hf O O O O Hf Hf Hf O O O O O Hf O Hf O O O Hf Hf Hf O O Hf O Hf O O O O O O O Dy O O Po O Po O Po O O O O Po O Po Po O O Dy O O", "tags": "01010100010011000111100111110000001010000111001100110011100000001111001121211112211112222111111121111222212212222111221122211112121121122122112111111111111111111111111", "positions_angstrom": [[1.491, 1.993, 9.063], [2.928, 3.498, 10.813], [9.067, 2.102, 5.557], [6.39, 5.482, 12.442], [9.126, 8.83, 7.715], [2.454, 5.627, 12.056], [10.117, 4.784, 8.439], [3.852, 3.66, 6.726], [1.049, 8.034, 7.781], [4.522, 9.178, 10.366], [8.272, 7.332, 5.714], [5.706, 0.946, 8.284], [7.262, 2.139, 10.06], [0.209, 10.204, 9.013], [5.2, 6.271, 7.341], [8.322, 10.027, 5.519], [3.523, 3.583, 8.286], [0.942, 0.742, 9.948], [3.556, 4.391, 11.998], [10.253, 0.774, 16.158], [8.978, 8.489, 12.419], [2.605, 4.09, 5.814], [10.39, 8.672, 8.717], [2.078, 10.385, 10.741], [9.884, 6.053, 12.163], [10.079, 1.844, 12.441], [7.444, 8.197, 12.924], [9.273, 4.674, 11.545], [1.323, 4.971, 6.188], [8.034, 4.657, 5.911], [4.728, 7.453, 6.335], [4.507, 6.543, 8.788], [7.152, 0.854, 9.035], [3.943, 8.838, 6.631], [2.671, 7.428, 10.364], [4.949, 4.838, 6.636], [9.828, 4.64, 10.025], [9.481, 3.463, 7.735], [6.614, 1.457, 5.838], [8.233, 0.871, 7.816], [0.058, 4.29, 5.449], [7.222, 10.202, 10.216], [7.034, 0.418, 19.931], [3.89, 7.943, 9.459], [1.112, 4.947, 7.816], [1.286, 8.006, 6.169], [10.386, 1.396, 10.942], [3.919, 1.359, 9.832], [4.82, 10.1, 6.204], [6.773, 6.34, 7.602], [10.083, 3.537, 12.446], [10.108, 7.824, 10.08], [9.26, 3.594, 6.118], [5.319, 1.043, 6.694], [2.973, 2.625, 9.457], [6.033, 5.54, 14.0], [3.699, 0.044, 10.768], [9.29, 6.03, 7.799], [9.034, 8.709, 6.09], [0.013, 8.662, 5.441], [8.076, 6.075, 6.718], [2.578, 8.879, 5.78], [1.52, 6.485, 5.691], [8.101, 0.973, 6.193], [6.8, 7.01, 12.006], [2.505, 7.27, 11.985], [10.119, 7.616, 11.69], [1.064, 7.939, 12.322], [3.565, 8.89, 8.21], [4.25, 2.17, 6.298], [5.066, 4.891, 11.676], [8.589, 1.323, 12.736], [7.52, 5.264, 23.588], [2.508, 3.338, 17.784], [4.808, 5.501, 23.688], [3.963, 8.126, 19.792], [4.092, 1.202, 19.141], [5.378, 9.201, 18.738], [3.646, 1.241, 15.282], [4.925, 1.598, 23.728], [8.832, 0.15, 23.73], [8.496, 5.574, 19.01], [5.052, 3.988, 18.856], [8.94, 1.673, 19.465], [7.484, 7.752, 14.503], [7.59, 7.192, 22.902], [2.026, 3.457, 22.119], [5.887, 7.214, 24.121], [0.606, 3.381, 23.708], [2.406, 6.465, 14.342], [1.796, -0.029, 20.093], [0.502, 3.889, 17.122], [10.51, 8.695, 16.85], [1.505, 1.029, 15.302], [8.913, 1.32, 21.422], [2.329, 9.626, 14.841], [10.183, 8.972, 23.524], [9.482, -0.142, 18.931], [3.204, 5.031, 18.933], [2.692, 6.588, 20.455], [7.493, 2.691, 16.032], [8.649, 7.95, 24.295], [8.935, 6.074, 21.757], [9.798, 5.001, 23.282], [6.315, 1.848, 22.295], [6.578, 5.423, 18.504], [3.339, 2.008, 22.646], [5.518, 5.288, 21.874], [1.972, 0.612, 17.466], [2.954, 4.914, 23.125], [3.603, -0.11, 23.888], [9.107, 8.905, 21.813], [7.01, 3.77, 22.14], [5.451, 1.952, 16.988], [3.878, 9.236, 21.513], [2.748, 3.524, 20.284], [10.882, 6.661, 23.768], [4.798, 8.828, 23.358], [5.847, 2.178, 19.011], [6.161, 6.749, 15.644], [5.256, 3.548, 24.203], [6.116, -0.091, 23.848], [8.643, 3.188, 23.186], [4.206, 0.448, 12.243], [1.464, 3.07, 15.457], [10.129, 6.016, 19.943], [7.788, 0.95, 15.232], [10.01, 1.693, 23.065], [7.29, 3.325, 20.211], [0.83, 0.244, 23.675], [3.356, 5.846, 17.058], [2.11, 1.866, 19.182], [7.452, 0.008, 22.222], [0.752, 9.393, 18.596], [10.61, 2.565, 18.804], [3.501, 7.242, 23.584], [2.312, 0.112, 22.154], [6.037, 2.816, 14.493], [1.918, 6.719, 22.376], [6.423, 8.662, 21.955], [0.999, 1.794, 21.547], [0.665, 5.052, 21.612], [1.46, 8.688, 22.491], [10.628, 7.835, 19.629], [6.401, 4.777, 16.592], [2.786, 8.656, 18.291], [1.234, 4.668, 13.964], [6.88, 7.167, 17.477], [3.748, 8.02, 12.682], [2.014, 7.113, 16.161], [4.985, 6.48, 19.277], [6.81, 1.009, 11.82], [4.711, 8.157, 15.61], [4.189, 9.527, 13.964], [9.247, 3.579, 16.176], [7.676, 2.2, 17.994], [3.284, 3.708, 13.442], [7.693, 4.587, 11.904], [4.37, 3.153, 15.506], [6.617, 9.576, 12.871], [8.975, 9.837, 15.653], [7.418, 9.038, 18.929], [0.995, 5.246, 18.662], [0.607, 5.583, 15.952], [4.059, -0.095, 17.307], [0.665, 1.334, 13.477], [7.497, 9.803, 17.098]]}, "notes_on_the_results": {"known_limit": "Where our DFT code holds a lanthanide's 4f shell in the core, it uses pslibrary's PAW files with an added f projector. That projector was set by agreement with VASP, so a repeat in VASP isn't wholly independent. "}, "run_times": ["melt and quench of 2 cells with the learned potential PET-MAD, 64 runs (167 atoms): 2,096 to 4,806 s each on 4 vCPUs (AMD EPYC, Intel Xeon).", "r²SCAN relaxation in our DFT code, 128 runs (167 atoms): 538 to 2,374 s each on 16 vCPUs (AMD EPYC, Intel Xeon).", "HSE06 single point in our DFT code, 4 runs (167 atoms): 766 to 1,958 s each on 16 vCPUs (AMD EPYC, Intel Xeon)."]}